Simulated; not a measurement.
{"formula": "Ti2Ni21B6", "space_group": "Fm-3m", "property": "shifts of the vibrations at Γ with pressure", "method": {"name": "harmonic modes at Γ, from force constants by displacements in r²SCAN, in cells with 2% less and more volume, with the shape and atoms relaxed, in the same magnetic order", "program": "The DFT code, with our own scripts for the modes and their slopes", "known_error": "In our only test on a metal, Sb, the slope was nearly twice the measured one, while in 14 insulators without moments, half of 62 measured slopes, all under 10 cm⁻¹ per GPa, were met within 0.4."}, "notes": ["A Grüneisen parameter is −d ln ν/d ln V, and a slope is that times the frequency over the bulk modulus, both at zero pressure and 0 K.", "In our tests, two codes' Grüneisen parameters differed by up to 0.15 for lines above 170 cm⁻¹, and mostly by up to 0.4 for those from 90 to 150, and none under 90 was compared. For a line near 90 cm⁻¹ that pressure softens fast, they were −5.9 and −4.4.", "In our tests on 20 non-magnetic metals in r²SCAN, 1.5 times the k-points along each axis changed the highest line's Grüneisen parameter by 3% or less in 18, and by 10 and 14% in the other two.", "The k-points can move a metal's low modes far: in our tests a denser mesh raised one by half in one metal, and made a large imaginary one real in another."], "caution": "Some of these results are doubtful; see the notes after them.", "structure": {"cell": {"a": 10.386}, "sites": [["Ti", "8c", 0.25, 0.25, 0.25], ["Ni", "4a", 0, 0, 0], ["Ni", "32f", 0.3829, 0.3829, 0.3829], ["Ni", "48h", 0, 0.1698, 0.1698], ["B", "24e", 0.2696, 0, 0]], "relaxed_in": "r²SCAN", "starting_structure": "a calculated one from the Materials Project"}, "values": {"highest_mode_slope_cm-1_per_GPa": 4.1, "highest_mode_gruneisen_parameter": 1.75, "least_gruneisen_parameter_of_modes_from_50_cm-1": 1.3, "modes": [{"frequency_cm-1": 131, "symmetry": "T1g", "allowed_in": "neither Raman nor infrared", "gruneisen_parameter": 1.3, "slope_cm-1_per_GPa": 0.7, "kinetic_energy_and_motion": "Ni 98%"}, {"frequency_cm-1": 136, "symmetry": "T2g", "allowed_in": "Raman", "gruneisen_parameter": 1.3, "slope_cm-1_per_GPa": 0.7, "kinetic_energy_and_motion": "Ni 65%, Ti 35%"}, {"frequency_cm-1": 139, "symmetry": "T1u", "allowed_in": "infrared", "gruneisen_parameter": 1.7, "slope_cm-1_per_GPa": 0.9, "kinetic_energy_and_motion": "Ni 94%"}, {"frequency_cm-1": 139, "symmetry": "Eu", "allowed_in": "neither Raman nor infrared", "gruneisen_parameter": 1.5, "slope_cm-1_per_GPa": 0.9, "kinetic_energy_and_motion": "Ni 100%"}, {"frequency_cm-1": 163, "symmetry": "T2u", "allowed_in": "neither Raman nor infrared", "gruneisen_parameter": 1.5, "slope_cm-1_per_GPa": 1.0, "kinetic_energy_and_motion": "Ni 100%"}, {"frequency_cm-1": 167, "symmetry": "A2u", "allowed_in": "neither Raman nor infrared", "gruneisen_parameter": 1.3, "slope_cm-1_per_GPa": 0.9, "kinetic_energy_and_motion": "Ni 100%"}, {"frequency_cm-1": 175, "symmetry": "T1u", "allowed_in": "infrared", "gruneisen_parameter": 1.93, "slope_cm-1_per_GPa": 1.4, "kinetic_energy_and_motion": "Ni 75%, Ti 24%"}, {"frequency_cm-1": 188, "symmetry": "T1g", "allowed_in": "neither Raman nor infrared", "gruneisen_parameter": 1.96, "slope_cm-1_per_GPa": 1.5, "kinetic_energy_and_motion": "Ni 97%"}, {"frequency_cm-1": 188, "symmetry": "Eg", "allowed_in": "Raman", "gruneisen_parameter": 1.51, "slope_cm-1_per_GPa": 1.1, "kinetic_energy_and_motion": "Ni 90%"}, {"frequency_cm-1": 189, "symmetry": "T2g", "allowed_in": "Raman", "gruneisen_parameter": 1.78, "slope_cm-1_per_GPa": 1.4, "kinetic_energy_and_motion": "Ni 94%"}, {"frequency_cm-1": 193, "symmetry": "A2g", "allowed_in": "neither Raman nor infrared", "gruneisen_parameter": 2.59, "slope_cm-1_per_GPa": 2.0, "kinetic_energy_and_motion": "Ni 100%"}, {"frequency_cm-1": 205, "symmetry": "T2u", "allowed_in": "neither Raman nor infrared", "gruneisen_parameter": 2.28, "slope_cm-1_per_GPa": 1.9, "kinetic_energy_and_motion": "Ni 98%"}, {"frequency_cm-1": 213, "symmetry": "T1u", "allowed_in": "infrared", "gruneisen_parameter": 1.49, "slope_cm-1_per_GPa": 1.3, "kinetic_energy_and_motion": "Ni 55%, Ti 41%"}, {"frequency_cm-1": 214, "symmetry": "Eu", "allowed_in": "neither Raman nor infrared", "gruneisen_parameter": 2.16, "slope_cm-1_per_GPa": 1.9, "kinetic_energy_and_motion": "Ni 100%"}, {"frequency_cm-1": 225, "symmetry": "T1g", "allowed_in": "neither Raman nor infrared", "gruneisen_parameter": 1.72, "slope_cm-1_per_GPa": 1.6, "kinetic_energy_and_motion": "Ni 94%"}, {"frequency_cm-1": 233, "symmetry": "T2g", "allowed_in": "Raman", "gruneisen_parameter": 2.21, "slope_cm-1_per_GPa": 2.1, "kinetic_energy_and_motion": "Ni 57%, Ti 42%"}, {"frequency_cm-1": 243, "symmetry": "A2u", "allowed_in": "neither Raman nor infrared", "gruneisen_parameter": 2.16, "slope_cm-1_per_GPa": 2.1, "kinetic_energy_and_motion": "Ni 100%"}, {"frequency_cm-1": 254, "symmetry": "T1u", "allowed_in": "infrared", "gruneisen_parameter": 2.08, "slope_cm-1_per_GPa": 2.1, "kinetic_energy_and_motion": "Ni 98%"}, {"frequency_cm-1": 267, "symmetry": "A1g", "allowed_in": "Raman", "gruneisen_parameter": 1.42, "slope_cm-1_per_GPa": 1.5, "kinetic_energy_and_motion": "Ni 98%"}, {"frequency_cm-1": 273, "symmetry": "T2g", "allowed_in": "Raman", "gruneisen_parameter": 1.91, "slope_cm-1_per_GPa": 2.1, "kinetic_energy_and_motion": "Ni 83%, Ti 15%"}, {"frequency_cm-1": 274, "symmetry": "T1u", "allowed_in": "infrared", "gruneisen_parameter": 2.03, "slope_cm-1_per_GPa": 2.2, "kinetic_energy_and_motion": "Ni 81%, Ti 16%"}, {"frequency_cm-1": 277, "symmetry": "T2u", "allowed_in": "neither Raman nor infrared", "gruneisen_parameter": 1.69, "slope_cm-1_per_GPa": 1.9, "kinetic_energy_and_motion": "Ni 95%"}, {"frequency_cm-1": 283, "symmetry": "Eg", "allowed_in": "Raman", "gruneisen_parameter": 1.78, "slope_cm-1_per_GPa": 2.0, "kinetic_energy_and_motion": "Ni 96%"}, {"frequency_cm-1": 288, "symmetry": "T1u", "allowed_in": "infrared", "gruneisen_parameter": 1.89, "slope_cm-1_per_GPa": 2.2, "kinetic_energy_and_motion": "Ni 92%"}, {"frequency_cm-1": 293, "symmetry": "T2g", "allowed_in": "Raman", "gruneisen_parameter": 1.96, "slope_cm-1_per_GPa": 2.3, "kinetic_energy_and_motion": "Ni 98%"}, {"frequency_cm-1": 300, "symmetry": "A1g", "allowed_in": "Raman", "gruneisen_parameter": 2.0, "slope_cm-1_per_GPa": 2.4, "kinetic_energy_and_motion": "Ni 98%"}, {"frequency_cm-1": 315, "symmetry": "Eg", "allowed_in": "Raman", "gruneisen_parameter": 1.83, "slope_cm-1_per_GPa": 2.3, "kinetic_energy_and_motion": "Ni 99%"}, {"frequency_cm-1": 471, "symmetry": "Eg", "allowed_in": "Raman", "gruneisen_parameter": 2.0, "slope_cm-1_per_GPa": 3.8, "kinetic_energy_and_motion": "B 86%; stretches Ni–B"}, {"frequency_cm-1": 477, "symmetry": "T1u", "allowed_in": "infrared", "gruneisen_parameter": 1.95, "slope_cm-1_per_GPa": 3.8, "kinetic_energy_and_motion": "B 88%; stretches Ni–B"}, {"frequency_cm-1": 512, "symmetry": "A1g", "allowed_in": "Raman", "gruneisen_parameter": 1.66, "slope_cm-1_per_GPa": 3.4, "kinetic_energy_and_motion": "B 97%; stretches Ni–B"}, {"frequency_cm-1": 531, "symmetry": "T1g", "allowed_in": "neither Raman nor infrared", "gruneisen_parameter": 2.03, "slope_cm-1_per_GPa": 4.3, "kinetic_energy_and_motion": "B 90%; stretches Ni–B"}, {"frequency_cm-1": 559, "symmetry": "T2u", "allowed_in": "neither Raman nor infrared", "gruneisen_parameter": 1.89, "slope_cm-1_per_GPa": 4.2, "kinetic_energy_and_motion": "B 93%; stretches Ni–B"}, {"frequency_cm-1": 572, "symmetry": "T1u", "allowed_in": "infrared", "gruneisen_parameter": 1.78, "slope_cm-1_per_GPa": 4.1, "kinetic_energy_and_motion": "B 95%; stretches Ni–B"}, {"frequency_cm-1": 582, "symmetry": "T2g", "allowed_in": "Raman", "gruneisen_parameter": 1.75, "slope_cm-1_per_GPa": 4.1, "kinetic_energy_and_motion": "B 98%; stretches Ni–B"}], "bulk_modulus_GPa": 248}, "ground_state": {"method": "r²SCAN", "program": "dft", "energy_above_hull_meV_per_atom": 0, "magnetic_order": "ferromagnetic", "kind_of_order_is_decided_in_this_method": false}, "notes_on_the_results": {"notes": ["If it's really a metal, free electrons largely hide the infrared lines.", "A separate calculation of its harmonic spectrum, by frozen waves, found no imaginary mode at its own wavevectors.", "The remaining notes are on the crystal's structure and ground state.", "The magnetic order is undecided, since the lowest states are too close to rank with confidence. DFT often gives a metal weak moments that the real one lacks, so this one's may not be real."]}, "run_times": {"this_property": ["r²SCAN relaxation in a fixed cell, 3 runs (29 atoms, 7×7×7 k-mesh, spin-polarised, 3 steps): 46 to 62 s each on 16 vCPUs (AMD EPYC), summing to 2.6 min.", "r²SCAN finite-difference Γ-point phonons with their ground state, 3 runs (29 atoms, 7×7×7 k-mesh, spin-polarised): 44 to 62 min each on 16 vCPUs (AMD EPYC), summing to 2.5 h.", "Together these used 41 vCPU-hours."]}}